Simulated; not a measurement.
{"formula": "YBiS", "space_group": "P4/nmm", "property": "optical response and colour of a metal", "method": {"name": "r²SCAN+rVV10", "program": "dft", "known_error": "In our tests on 21 metals, its reflectance near 633 nm missed the measured one by 4 percentage points in the median, but by 19 to 28 in copper, TiN and AuAl₂, and in an earlier test by 38 in VN."}, "notes": ["The spectrum is that of independent particles, without local fields or spin–orbit coupling. The free electrons' damping isn't calculated, but taken as 0.1 eV. The transitions between bands are smeared by 0.1 eV, and their lifetimes, which would smooth peaks and dips, are left out.", "The lowest plasmon is taken as the first energy at which ε₁ rises through zero with an ε₂ under 2, or under 5 if that zero is sharp. The strongest peak of energy loss can lie far higher. Over 8 eV ε₁ often grazes zero, so the plasmon can be many eV wide, and another zero could have counted. Its energy hasn't been tested against measurement."], "values": {"unscreened_plasma_energy_of_free_electrons_eV": 5.85, "least_unscreened_plasma_energy_over_polarisations_eV": 1.46, "polarisation_of_plasmon_and_onset": "across c", "lowest_plasmon_eV": 10.81, "interband_onset_eV": null, "reflectance_percent": {"450 nm": 34, "550 nm": 35, "633 nm": 67, "650 nm": 68}, "permittivity_at_633_nm": {"ε1": -0.91, "ε2": 0.99}, "dip_in_reflectance": {"wavelength_nm": 390, "reflectance_percent": 21}, "interband_ε2": {"0.5 eV": 9.1, "0.75 eV": 2.2, "1 eV": 1.0, "1.25 eV": 0.52, "1.5 eV": 0.37, "2 eV": 0.63, "3 eV": 3.2, "5 eV": 7.1}, "plasmonic_quality_−ε1/ε2_at_633_nm": 0.92, "colour_CIELAB": {"L*": 71, "a*": 18, "b*": 12, "C*": 21}, "sunlight_absorbed_by_an_opaque_piece_percent": 42, "daylight_through_a_10_nm_film_percent": 61, "width_of_hyperbolic_range_eV": 1.54, "absorption_of_a_small_sphere_in_water_um2_per_um3": {"400 to 700 nm": 35, "700 to 1350 nm": 1.1}, "mean_interband_ε2_from_800_to_2500_nm": 1.8}, "structure": {"origin_choice": 2, "cell": {"a": 4.685, "c": 7.856}, "sites": [["Y", "2c", 0.25, 0.25, 0.3334], ["Bi", "2a", 0.75, 0.25, 0], ["S", "2b", 0.75, 0.25, 0.5]], "relaxed_in": "r²SCAN+rVV10", "starting_structure": "a calculated one from the Alexandria database"}, "ground_state": {"method": "r²SCAN+rVV10", "program": "dft", "energy_above_hull_meV_per_atom": 122, "magnetic_order": "none"}, "notes_on_the_results": {"notes": ["A reflectance is a flat surface's at normal incidence, and the colour is that of its mirror reflection in daylight. They and ε are means over polarisations. The film is free-standing, and the sunlight is AM1.5G. The sphere is far smaller than the wavelength, and a value for a range is a mean over photon energy. The dip is the lowest clear local minimum from 390 to 750 nm, and its place is only rough.", "The crystal is so anisotropic that the film is calculated from the whole tensor of ε, and not from its mean. The film's value is the daylight that passes through flat grains which are much wider than the wavelength, averaged over all their orientations, for unpolarised light that falls face on. A single crystal 10 nm thick would pass 51 to 71%, depending on its orientation. A film whose grains are far smaller than its thickness would pass 61%, by Bruggeman's effective medium. We haven't tested either model of the grains against a measured film, and grains of a size between them can give a value outside both.", "The free electrons' plasma energy is 5.85 eV (7.1 across c and 1.5 along c). The plasmon is given for light polarised across c, where the crystal conducts best. That polarisation's ε₁ first rises through zero at 2.93 eV, but with an ε₂ of 2.8 that is too damped to count as a plasmon. With such a loss a zero counts only if its width is under a fifth of its energy, and this one's width is 0.81 eV. The lowest zero that is sharp, or has little loss, is the plasmon at 10.81 eV.", "Up to 8 eV, the mean ε₂ of the transitions between bands has a local peak of 9.7 at 4.2 eV. For light polarised across c, the ε₂ of the transitions between bands is already over 1 at 0.3 eV, the lowest energy that is looked at, so no onset is given. But it falls under 1 higher up. Counting only energies below 5 eV, it stays there longest from 1.08 eV, and that stretch ends at 2.07 eV. A clear window, in which it stays under 1 just above the plasmon, is looked for only where the plasmon lies under 5 eV.", "At 633 nm, by axis, ε is −6.0 + 1.2i across c and 9.3 + 0.62i along c. Depending on the polarisation, it reflects 87% across c and 26% along c, a contrast of 62 points by the unrounded values.", "Between 0.5 and 5 eV, a small sphere of it in water absorbs with its most prominent peak at 2.07 eV, where its cross-section for each volume is 91 μm² per μm³ and ε is −3.8 + 1.6i for the polarisation that absorbs most. The sphere's plasmon needs ε₁ near −3.5 and a small ε₂.", "From 0.62 eV to 2.16 eV the crystal is hyperbolic: ε₁ is negative for one polarisation and positive for another, and in both larger in size than ε₂. The loss matters least at 1.51 eV, where ε is −17 + 1.8i across c and 7.9 + 0.53i along c. Its lower end is set by the positive ε₁, and just beyond it ε is 1.8 + 1.9i along c. Its upper end is set by the negative ε₁, and just beyond it ε is −2.2 + 2.5i across c."]}, "run_times": {"this_property": ["r²SCAN+rVV10 single point with independent-particle optics (6 atoms, 384 k-points, 192-point k-mesh for the optics, 92 bands, k·p interpolation between the k-points): 36 s on 4 vCPUs (AMD EPYC)."]}}